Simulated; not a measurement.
{"formula": "LaPt3Ga4", "space_group": "P4/mmm", "property": "surface energy and work function", "of": {"face": "(1 0 2)", "termination": "Ga, with PtGa at 0.53 Å beneath it as cut"}, "method": {"name": "r²SCAN on a slab", "program": "dft", "known_error": "In our r²SCAN tests, work functions were 0.2 eV too low on average and up to 0.7 (37 faces of 16 crystals), and five elements' mean surface energies within 21% of measurement; compounds' are untested."}, "notes": ["The surface stress is rough: in our test on one face of a metal, it went from 0.8 to 1.9 N/m with the mesh and the thickness.", "The slab is bare and stoichiometric. A learned potential (PET-OMat) chose its cut and starting positions, from which r²SCAN relaxed it. A reconstruction may have been missed, and no other thickness was tried.", "The values leave out spin–orbit coupling."], "values": {"surface_energy_J_per_m2": 1.08, "work_function_eV": 4.05, "tensile_surface_stress_averaged_over_directions_N_per_m": 1.1, "outer_atoms_move_out_from_slab_middle_A": {"Ga": -0.17}}, "structure": {"cell": {"a": 4.243, "c": 8.409}, "sites": [["La", "1a", 0, 0, 0], ["Pt", "1b", 0, 0, 0.5], ["Pt", "2h", 0.5, 0.5, 0.1617], ["Ga", "4i", 0, 0.5, 0.3279]], "relaxed_in": "r²SCAN", "starting_structure": "a calculated one from the Alexandria database", "slab": {"atoms": 32, "thickness_A": 11.9, "surface_cell": {"a": 4.24, "b": 11.95, "gamma": 90.0}}}, "ground_state": {"method": "r²SCAN", "program": "dft", "energy_above_hull_meV_per_atom": 31, "magnetic_order": "none"}, "notes_on_the_results": {"notes": ["The cut breaks 11.8 La–Ga (3.48 Å), 9.9 Ga–Ga (2.89 to 3.00 Å), 7.9 La–Pt (3.29 Å), 7.9 Pt–Ga (2.54 to 2.57 Å) and 2.0 Pt–Pt (2.72 Å) bonds per nm², for the two new faces together."]}, "run_times": {"this_property": ["The learned potential PET-OMat, first guess at the structure, which DFT may not use (8 atoms): 9 s on 4 vCPUs (AMD EPYC).", "The learned potential PET-OMat, screening and relaxations of candidate slabs, 3 runs (at most 112 atoms): from 29 s (1 face) to 4.3 min (12 faces) on 16 vCPUs, summing to 5.3 min.", "r²SCAN relaxation in a fixed cell, 5 runs (cell with vacuum): from 19 s to 81 s (both of those: 32 atoms, 36 k-points, 5 steps) on 16 vCPUs, summing to 3.4 min.", "r²SCAN single point, 6 runs: from 19 s (16 atoms, 648 k-points) to 99 s (32 atoms, 65 k-points, cell with vacuum) on 16 vCPUs (Intel Xeon), summing to 5.2 min.", "r²SCAN single point, 3 runs (8 atoms): from 28 s (1,352 k-points) to 69 s (1,430 k-points) on 4 vCPUs (Intel Xeon), summing to 2.4 min.", "Together these used 3.9 vCPU-hours.", "These runs were for 5 cuts of its faces together."]}}